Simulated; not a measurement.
{"what": "Decomposition of CH2F2 in the gas", "formula": "CH2F2", "about": "The first step by which one uncharged molecule falls into two, in the gas, which competes with atomic layer deposition. Routes of several steps, chains of radicals, reactions between molecules and those on surfaces weren't searched, and any of them can be far faster. The molecule is a precursor, a co-reactant or a possible by-product of a cycle that deposits a conductor, and may never have been made. Formulas show which atoms are joined, and no multiple bonds.", "method": {"program": "The DFT code, in Gaussian basis sets, with all electrons and scalar relativity (X2C), but for the values that are marked as in plane waves.", "search": "The learned potential OrbMol-v2 searched each species' shapes, conformers and spins. It also ranked the breaking of every bond outside a ring, and the usual eliminations, in which an atom or group moves through a ring of up to six to another that then leaves. It sought the saddles of up to six with low products. DFT followed the loss of each ligand from a metal, and what the potential found likeliest of the rest. Retro-ene steps, those that break two bonds of a ring, and most within one alkyl group weren't searched.", "structures": "The lowest few forms of each low spin, and the saddles, were relaxed in PBE0-D3(BJ), which also gave the harmonic vibrations. That used x2c-TZVPPall on C and H, and the energies' basis on other atoms.", "energies": "Single points on those structures, each with a search for lower electronic states, in x2c-TZVPPall (quadruple zeta from K on) with added diffuse functions, and with no counterpoise correction. Open shells are unrestricted, and so is a singlet where that lowers it. Each species has the spin that is lowest in ωB97M-V, which is the main method, and a saddle has the molecule's. ωB97M(2) is a double hybrid, which can fail badly for a partly filled d shell.", "CCSD(T)": "On restricted Hartree–Fock orbitals, in x2c-TZVPPall, plus MP2's change on going to x2c-QZVPPall with added diffuse functions. Hf to Hg instead have cc-pwCVTZ-PP and cc-pwCVQZ-PP, with core potentials. The valence is correlated, with any shells just under it. It isn't extrapolated to a complete basis.", "plane_waves": "Four functionals that are used on metals' surfaces are shown for comparison, and enter no rate. They are PAW single points on the same structures and spins, with 10 Å or more between periodic images, and cutoffs centred on 510 or 570 eV. RPBE has no dispersion, and optB88-vdW is close kin to rev-vdW-DF2, so their agreement shows little.", "thermal_terms": "An ideal gas of rigid rotors with unscaled harmonic vibrations, in one conformer. The entropy of modes under about 100 cm⁻¹ is damped by Grimme's formula. All the methods share these terms, and the spin–orbit shift.", "charges_and_bond_orders": "Intrinsic charges come from the DFT code's own form of intrinsic atomic orbitals, and bond orders are Wiberg–Mayer indices in similar orbitals.", "rates": "A channel with a saddle has transition-state theory's rate, with no tunnelling. One without is a rough ceiling, as no path was calculated: the equilibrium constant, times the rate at which its products would rejoin at every collision of hard spheres 5 Å across. That ceiling and kT/h cap every channel. A barrier to rejoining, a change of spin or the need to line up can make the real rate lower by powers of ten. Each is then slowed to 100 Pa of N2 by Lindemann and Hinshelwood's formula, with strong collisions and harmonic states. They're forward rates alone, and an error of 10 kJ/mol changes one 8-fold at 300 °C. The shared entropies' error can be tenfold too, and isn't in the spread."}, "check_against_measurements": "A check on 9 measured activation energies (of β-hydride elimination from alkyls of B, Al and Ga, and of the decay of SiH4, Si2H6 and GeH4) missed its marks, as only 5 gave a saddle in PBE0. With ωB97M-V added for such saddles, 9 of the same cases give one, and ωB97M-V is off by a mean of 10 kJ/mol (6.3%), and most on Si2H6, whose saddle lies under its products. Its changes between like molecules are 83% off, and too few are clear for a verdict. On 36 measured main-group bond enthalpies (nearly all to H, halogens or alkyls, and none of them to Ga or In), ωB97M-V is off by a mean of 10 kJ/mol (3.1%), and passes the marks that were set beforehand. Those had too few cases like this molecule's fastest channel to check it. Against 5 measured rates of silanes' and aluminium alkyls' eliminations at high pressure, the rates were off by a mean factor of 18.1 in ωB97M-V, 19.8 in PBE0-D3(BJ) and 86.0 in r²SCAN-D4. As free-energy barriers, in ωB97M-V, 8 differences between them of over 0.2 eV (0.68 on average) were 29% off, and 100% had the right sign. So ωB97M-V missed our pass mark (tenfold, with differences under 50% off and 85% right in sign). No transition metal's rate was checked, nor the slowing at low pressure.", "searched": {"starts_of_the_molecule": 16, "channels_ranked_by_the_learned_potential": 4, "saddles_sought": 2, "saddles_that_it_found": 2}, "channels": [{"reaction": "CH2F2 → CHF + HF", "how": "H and F join and leave the same C", "products_less_the_molecule": {"enthalpy_at_298_K_kJ_per_mol": {"ωB97M-V": 328.3, "PBE0-D3(BJ)": 345.9, "r²SCAN-D4": 341.5, "ωB97M(2)": 332.2, "CCSD(T)": 321.9}, "agreement": "They agree on its sign, and span 24 kJ/mol, or 7% of ωB97M-V's.", "the_same_in_plane_waves": {"rev-vdW-DF2": 336.9, "r²SCAN+rVV10": 342.7, "optB88-vdW": 333.2, "RPBE": 313.8}, "PBE0-D3(BJ)_entropy_at_298_K_and_1_bar_J_per_mol_K": 150}, "saddle": {"notes": "It's the lowest of 16 tries with the learned potential, refined in PBE0-D3(BJ). It was followed downhill to both sides in PBE0-D3(BJ). In ωB97M-V's enthalpy it lies below the separate products.", "over_the_molecule": {"enthalpy_at_298_K_kJ_per_mol": {"ωB97M-V": 324.3, "PBE0-D3(BJ)": 328.0, "r²SCAN-D4": 312.2, "ωB97M(2)": 328.1, "CCSD(T)": 328.6}, "agreement": "They agree on its sign, and span 16 kJ/mol, or 5% of ωB97M-V's.", "the_same_in_plane_waves": {"rev-vdW-DF2": 294.3, "r²SCAN+rVV10": 313.0, "optB88-vdW": 294.4, "RPBE": 286.2}, "PBE0-D3(BJ)_entropy_at_298_K_and_1_bar_J_per_mol_K": 25}, "in_PBE0-D3(BJ)": {"imaginary_wavenumber_cm⁻¹": 785, "breaking": [{"bond": "C–H", "length_Å": 1.315, "PBE0_order": 0.49}, {"bond": "C–F", "length_Å": 2.087, "PBE0_order": 0.38}], "forming": [{"bond": "F–H", "length_Å": 1.104, "PBE0_order": 0.36}], "atoms_Å": "F 0.000 0.000 0.000; C 0.977 0.764 0.343; H 2.194 0.270 0.384; H 0.634 1.393 1.180; F 2.490 -0.351 1.248"}}, "forward_rate_at_300_°C": {"log10_per_s_in_100_Pa_of_N2": {"ωB97M-V": -16.8, "PBE0-D3(BJ)": -18.1, "r²SCAN-D4": -17.7, "ωB97M(2)": -17.1, "CCSD(T)": -17.2}, "in_ωB97M-V": {"at_high_pressure": {"log10_per_s": -15.1, "Arrhenius_energy_kJ_per_mol": 330, "log10_of_the_prefactor_per_s": 15.0}, "log10_of_the_share_of_10_Pa_of_this_reactant_that_this_step_alone_would_split_at_equilibrium": -9.0}}}, {"reaction": "CH2F2 → CHF2 + H", "how": "a covalent bond breaks", "products_less_the_molecule": {"enthalpy_at_298_K_kJ_per_mol": {"ωB97M-V": 422.7, "PBE0-D3(BJ)": 405.1, "r²SCAN-D4": 399.9, "ωB97M(2)": 423.9, "CCSD(T)": 425.2}, "agreement": "They agree on its sign, and span 25 kJ/mol, or 6% of ωB97M-V's.", "the_same_in_plane_waves": {"rev-vdW-DF2": 414.1, "r²SCAN+rVV10": 399.4, "optB88-vdW": 411.5, "RPBE": 392.0}, "PBE0-D3(BJ)_entropy_at_298_K_and_1_bar_J_per_mol_K": 124}, "ceiling_on_the_forward_rate_at_300_°C": {"log10_per_s_in_100_Pa_of_N2": {"ωB97M-V": -24.6, "PBE0-D3(BJ)": -23.2, "r²SCAN-D4": -22.7, "ωB97M(2)": -24.7, "CCSD(T)": -24.9}, "in_ωB97M-V": {"at_high_pressure": {"log10_per_s": -21.3, "Arrhenius_energy_kJ_per_mol": 425, "log10_of_the_prefactor_per_s": 17.4}, "log10_of_the_share_of_10_Pa_of_this_reactant_that_this_step_alone_would_split_at_equilibrium": -13.9}}}, {"reaction": "CH2F2 → CH2F + F", "how": "a covalent bond breaks", "products_less_the_molecule": {"enthalpy_at_298_K_kJ_per_mol": {"ωB97M-V": 497.1, "PBE0-D3(BJ)": 485.0, "r²SCAN-D4": 481.0, "ωB97M(2)": 496.0, "CCSD(T)": 494.5}, "agreement": "They agree on its sign, and span 16 kJ/mol, or 3% of ωB97M-V's.", "the_same_in_plane_waves": {"rev-vdW-DF2": 514.9, "r²SCAN+rVV10": 484.3, "optB88-vdW": 504.2, "RPBE": 475.5}, "spin–orbit_shift_within_those_kJ_per_mol (only degenerate radicals' and atoms' first-order lowering)": -1.7, "PBE0-D3(BJ)_entropy_at_298_K_and_1_bar_J_per_mol_K": 143}, "ceiling_on_the_forward_rate_at_300_°C": {"log10_per_s_in_100_Pa_of_N2": {"ωB97M-V": -30.9, "PBE0-D3(BJ)": -29.9, "r²SCAN-D4": -29.6, "ωB97M(2)": -30.8, "CCSD(T)": -30.7}, "in_ωB97M-V": {"at_high_pressure": {"log10_per_s": -27.7, "Arrhenius_energy_kJ_per_mol": 499, "log10_of_the_prefactor_per_s": 17.8}, "log10_of_the_share_of_10_Pa_of_this_reactant_that_this_step_alone_would_split_at_equilibrium": -16.8}}}], "these_channels_together": {"conditions": "10 Pa of the vapour in 100 Pa of N2. In ωB97M-V at 300 °C the fastest is CH2F2 → CHF + HF, which has the rate of its saddle. It's for single molecules, with no oligomer counted.", "fastest_of_them_at_300_°C": "the same in every method", "log10_of_the_forward_rate_per_s": {"100 °C": {"ωB97M-V": -32.6, "PBE0-D3(BJ)": -34.5, "r²SCAN-D4": -33.9, "ωB97M(2)": -33.0, "CCSD(T)": -33.1}, "200 °C": {"ωB97M-V": -23.0, "PBE0-D3(BJ)": -24.5, "r²SCAN-D4": -24.1, "ωB97M(2)": -23.4, "CCSD(T)": -23.4}, "300 °C": {"ωB97M-V": -16.8, "PBE0-D3(BJ)": -18.1, "r²SCAN-D4": -17.7, "ωB97M(2)": -17.1, "CCSD(T)": -17.2}, "400 °C": {"ωB97M-V": -12.5, "PBE0-D3(BJ)": -13.6, "r²SCAN-D4": -13.2, "ωB97M(2)": -12.8, "CCSD(T)": -12.8}}, "spread_across_methods_in_powers_of_ten": {"100 °C": 2.0, "200 °C": 1.5, "300 °C": 1.2, "400 °C": 1.0}, "°C_at_which_the_forward_rate_reaches_0.01_per_s": {"ωB97M-V": "over 800", "PBE0-D3(BJ)": "over 800", "r²SCAN-D4": "over 800", "ωB97M(2)": "over 800", "CCSD(T)": "over 800"}, "°C_at_which_CH2F2 → CHF + HF_alone_would_split_1%_of_10_Pa_of_its_reactant_at_equilibrium": {"ωB97M-V": 790, "PBE0-D3(BJ)": "over 800", "r²SCAN-D4": "over 800", "ωB97M(2)": 800, "CCSD(T)": 765}}, "species": [{"species": "CH2F2", "spin_in_ωB97M-V": "singlet", "in_PBE0-D3(BJ)": {"bond_lengths_Å": {"C–F": [1.35], "C–H": [1.09]}, "dipole_moment_D": 1.89, "highest_filled_level_eV": -9.94, "orbital_gap_eV": 9.86, "zero_point_energy_kJ_per_mol": 86.3, "entropy_at_298_K_J_per_mol_K": 246, "atoms_Å": "F 0.000 0.000 0.000; C 1.008 0.618 0.656; H 1.771 0.911 -0.069; H 0.599 1.463 1.213; F 1.553 -0.258 1.531"}}, {"species": "CHF2", "spin_in_ωB97M-V": "doublet", "in_PBE0-D3(BJ)": {"bond_lengths_Å": {"C–F": [1.32], "C–H": [1.09]}, "atoms_Å": "F 0.000 0.000 0.000; C 0.173 0.887 0.964; H -0.113 1.903 0.695; F 1.376 0.784 1.500"}}, {"species": "H", "spin_in_ωB97M-V": "doublet"}, {"species": "CH2F", "spin_in_ωB97M-V": "doublet", "in_PBE0-D3(BJ)": {"bond_lengths_Å": {"C–H": [1.08], "C–F": [1.33]}, "atoms_Å": "C 0.000 0.000 0.000; H 0.752 0.412 -0.658; H -0.037 -1.031 0.324; F -1.175 0.625 -0.026"}}, {"species": "F", "spin_in_ωB97M-V": "doublet"}, {"species": "CHF", "spin_in_ωB97M-V": "singlet", "other_low_spins'_electronic_energies_over_it_kJ_per_mol": {"triplet": {"ωB97M-V": 66.9, "PBE0-D3(BJ)": 34.7, "r²SCAN-D4": 24.3, "ωB97M(2)": 58.0}}, "in_PBE0-D3(BJ)": {"bond_lengths_Å": {"C–H": [1.12], "C–F": [1.3]}, "atoms_Å": "C 0.000 0.000 0.000; H 0.637 0.216 -0.892; F -0.131 -1.297 0.009"}}, {"species": "HF", "spin_in_ωB97M-V": "singlet", "in_PBE0-D3(BJ)": {"bond_lengths_Å": {"F–H": [0.92]}, "atoms_Å": "F 0.000 0.000 0.000; H -0.915 -0.015 -0.076"}}], "relaxed_again_in_plane_waves": {"method": "From the same search, relaxed in rev-vdW-DF2 with the spin held, and with vibrations by finite differences. Its entropy is harmonic, at 1 bar, with softer modes raised to 50 cm⁻¹.", "species": [{"species": "CH2F2", "in_rev-vdW-DF2": {"spin": "singlet", "entropy_at_298_K_J_per_mol_K": 247, "wavenumbers_cm⁻¹_(imaginary_as_negative)": "507 1019 1069 1140 1220 1395 1471 2950 3020"}}]}, "run_times": ["search over shapes, conformers and spins, with the learned potential OrbMol-v2, 5 runs (2 to 5 atoms): 9 to 17 s each on 4 vCPUs (AMD EPYC).", "rev-vdW-DF2 relaxations and vibrations in plane waves, in the DFT code (5 atoms): 212 s on 8 vCPUs (AMD EPYC).", "single points in four functionals in plane waves, in the DFT code, 10 runs (1 to 5 atoms): 44 to 139 s each on 8 vCPUs (AMD EPYC, Intel Xeon).", "PBE0-D3(BJ) relaxations and vibrations, in the DFT code, 7 runs (1 to 5 atoms): 3 to 51 s each on 4 vCPUs (AMD EPYC).", "single points in four functionals, with PBE0's charges and bond orders, in the DFT code, 9 runs (1 to 5 atoms): 4 to 29 s each on 4 vCPUs (AMD EPYC).", "survey of the ways to fall apart, with the learned potential OrbMol-v2 (5 atoms): 17 s on 4 vCPUs (AMD EPYC).", "CCSD(T) in a triple-zeta basis, and MP2 in a quadruple-zeta one, in the DFT code, 8 runs (1 to 5 atoms): 2 to 14 s each on 4 vCPUs (AMD EPYC).", "search for a saddle point, with the learned potential OrbMol-v2, 2 runs (5 atoms): 43 to 44 s each on 4 vCPUs (AMD EPYC).", "PBE0-D3(BJ) saddle search and vibrations, in the DFT code (5 atoms): 57 s on 4 vCPUs (AMD EPYC)."]}